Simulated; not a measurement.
{"formula": "C26H30N2NiO4P2S4", "space_group": "P-1", "property": "orbital make-up of the electronic states", "method": {"name": "r²SCAN+rVV10, with Löwdin's projections of the states", "program": "our DFT code", "known_error": "In our tests on 61 crystals, our DFT code and VASP agreed within 0.05 eV on a centre and 1 point on a share nine times in ten, but another choice of orbitals often changes a share by 10 to 60% of itself, and typically moves a centre by 0.1 eV, or by 0.3 for an early metal's d and 0.7 for a metal's p."}, "notes": ["Our DFT code projects the states on free atoms' orbitals, made orthogonal by Löwdin's method, and our own script averages over energy, so counts and shares are approximate.", "A shell's centre is the mean energy of the middle 80% of its filled states, over all its element's atoms, and its marks are the means around their 10% and 90% points. Its count includes its share of the bonds, so a formally empty shell has one too.", "Energies are from the valence-band top, and states are counted down to −12 eV. A shell may have gaps between its marks, so its centre is a mean and needn't be a level. Weight in a distant band can pull a mark far out, and the centre too.", "The shares of the highest filled and the lowest empty state are means over any states that are degenerate with them. Those within 0.3 eV can differ, since a flatter band nearby can outweigh that state.", "The rest of the states lies in shells that aren't named, such as most elements' outer s, or in no orbital, as between the atoms. Most metals' empty p shells aren't projected on, so their neighbours' counts and shares take in part of that weight.", "The remaining notes are on the crystal's structure and ground state.", "Without a U, the gap in r²SCAN+rVV10 of a compound with moments on an open d shell can be several times too narrow.", "r²SCAN+rVV10 can choose the wrong magnetic order, or give one to a crystal that really has none."], "caution": "Some of these results are doubtful; see the notes after them.", "structure": {"cell": {"a": 6.851, "b": 9.104, "c": 12.165, "alpha": 76.25, "beta": 75.37, "gamma": 82.26}, "sites": [["N", "2i", 0.1109, 0.1753, 0.045], ["H", "2i", -0.0022, 0.0976, 0.3282], ["H", "2i", 0.0595, 0.5133, 0.8454], ["H", "2i", 0.0569, 0.5523, 0.3917], ["H", "2i", 0.079, 0.7001, 0.5324], ["H", "2i", 0.1333, 0.9773, 0.4285], ["H", "2i", 0.1746, 0.7245, 0.9029], ["H", "2i", 0.2238, 0.9852, 0.2768], ["H", "2i", 0.3102, 0.498, 0.1337], ["H", "2i", 0.2905, 0.2626, 0.4524], ["H", "2i", 0.3976, 0.0734, 0.4543], ["H", "2i", 0.4077, 0.0947, -0.0048], ["H", "2i", 0.4596, 0.2837, 0.7549], ["H", "2i", 0.4322, 0.2085, 0.32], ["H", "2i", 0.4094, 0.4651, 0.3163], ["H", "2i", 0.4506, 0.7055, 0.9488], ["Ni", "1a", 0, 0, 0], ["C", "2i", 0.0154, 0.716, 0.9115], ["C", "2i", 0.0496, 0.4008, 0.1216], ["C", "2i", 0.0857, 0.4667, 0.624], ["C", "2i", 0.0888, 0.9904, 0.3468], ["C", "2i", 0.1592, 0.6082, 0.5824], ["C", "2i", 0.1925, 0.3479, 0.6868], ["C", "2i", 0.2555, 0.4065, 0.1096], ["C", "2i", 0.3093, 0.1819, 0.0328], ["C", "2i", 0.3408, 0.635, 0.6046], ["C", "2i", 0.3748, 0.3747, 0.7069], ["C", "2i", 0.3873, 0.2949, 0.0641], ["C", "2i", 0.4187, 0.1917, 0.4136], ["C", "2i", 0.449, 0.5173, 0.6667], ["P", "2i", 0.0824, 0.1705, 0.7507], ["O", "2i", 0.0305, 0.1347, 0.6381], ["O", "2i", 0.3986, 0.7775, 0.5633], ["S", "2i", 0.1759, 0.8076, 0.1303], ["S", "2i", 0.2762, 0.0143, 0.8192]], "relaxed_in": "r²SCAN+rVV10", "starting_structure": "a measured one from the Crystallography Open Database"}, "values": {"filled_shells": {"N 2p": {"electrons_per_atom": 3.5, "centre_eV": -5.48, "lower_mark_eV": -10.5, "upper_mark_eV": -2.5}, "H 1s": {"electrons_per_atom": 0.7, "centre_eV": -6.46, "lower_mark_eV": -10.3, "upper_mark_eV": -3.7}, "Ni 3d": {"electrons_per_atom": 8.4, "centre_eV": -1.94, "lower_mark_eV": -4.0, "upper_mark_eV": -0.6}, "C 2p": {"electrons_per_atom": 2.8, "centre_eV": -5.84, "lower_mark_eV": -10.2, "upper_mark_eV": -2.2}, "P 3p": {"electrons_per_atom": 1.7, "centre_eV": -5.73, "lower_mark_eV": -9.2, "upper_mark_eV": -3.1}, "O 2p": {"electrons_per_atom": 4.3, "centre_eV": -5.32, "lower_mark_eV": -8.7, "upper_mark_eV": -2.2}, "S 3p": {"electrons_per_atom": 4.6, "centre_eV": -2.23, "lower_mark_eV": -5.4, "upper_mark_eV": -0.7}}, "shares_within_0.3_eV_of_the_valence_band_top_percent": {"S 3p": 72, "Ni 3d": 19, "C 2p": 3, "O 2p": 2, "P 3p": 1, "the rest": 3}, "shares_within_0.3_eV_of_the_conduction_band_bottom_percent": {"Ni 3d": 64, "S 3p": 20, "C 2p": 5, "N 2p": 2, "P 3p": 2, "H 1s": 1, "the rest": 6}, "shares_of_the_highest_filled_state_percent": {"S 3p": 73, "Ni 3d": 19, "C 2p": 3, "O 2p": 2, "P 3p": 1, "the rest": 2}, "shares_of_the_lowest_empty_state_percent": {"Ni 3d": 66, "S 3p": 24, "C 2p": 3, "P 3p": 1, "H 1s": 1, "the rest": 5}, "other_spins_edge_below_the_valence_band_top_eV": 0.56, "other_spins_edge_above_the_conduction_band_bottom_eV": 0.32, "top_and_bottom_have_opposite_spins": true}, "ground_state": {"method": "r²SCAN+rVV10", "program": "our DFT code", "energy_above_hull_meV_per_atom": 207, "magnetic_order": "ferromagnetic", "kind_of_order_is_decided_in_this_method": false}, "notes_on_the_results": {"notes": ["What a shell has below the lowest energy that is counted, as in the 2s bands of N, O and F, is left out, so its count can be short. That limit may run through a band here, so the marks and centres of N 2p, H 1s and C 2p may depend on it.", "The remaining notes are on the crystal's structure and ground state.", "Its volume ends 6% smaller than in the measured structure from which it began. The calculation leaves out thermal and zero-point expansion.", "The magnetic order is undecided, since the lowest states are too close to rank with confidence.", "The gap depends on the order: in r²SCAN+rVV10 and on the same k-points, another state, with opposed spins and no net moment, has a gap that is 0.05 eV wider."]}, "run_times": {"this_property": ["Our DFT code, r²SCAN+rVV10 single point with density of states (69 atoms, 36 k-points, 315-point k-mesh for the density of states, spin-polarised): 5.6 min on 16 vCPUs (AMD EPYC)."]}}